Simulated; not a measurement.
{"molecule": "Co(acac)(C2H4)", "what": "How (acetylacetonato)(ethylene)cobalt ionises, takes up an electron and breaks into ions, in the gas", "formula": "C7H11CoO2", "ligands": {"acac": "acetylacetonato", "C2H4": "ethylene"}, "about": "Each species is calculated as one molecule in vacuum, in its lowest form found. Molecules are chosen to fill series, and some have never been made.", "series": ["The ions of M(acac)(C2H4), in the gas", "The ions of Co(acac)L (L neutral), in the gas", "Ions by the loss of acac from M(acac)(C2H4), in the gas", "Ions by the loss of acac from Co(acac)L (L neutral), in the gas", "Ions by the loss of C2H4 from M(acac)(C2H4), in the gas", "Ions by the loss of L from Co(acac)L (L neutral), in the gas"], "method": {"program": "PySCF 2.15.1, with density fitting. Our own code converges most of its orbitals, by direct minimisation, moves the atoms, and does some of its sums in a faster order.", "structures": "Relaxed in ωB97X-D3(BJ) and def2-TZVP (def2-SVP on C and H past 12 atoms), with core potentials beyond Kr, and with diffuse s and p functions for an anion. Differences of its forces gave the harmonic vibrations. Hirshfeld's charges and spins rest on spherical, spin-restricted Hartree–Fock atoms in their ground configurations, with fractional fillings.", "search": "A neutral's shapes, conformers and spins were searched with the learned potential OrbMol-v2, and then with DFT. Each ion was relaxed in its likely spins, first in def2-SVP, from the neutral's structure, from forms that the potential proposed and, with up to 8 atoms, from stretched and bent ones. It's the lowest form that any start reached, even if its bonds changed. Other isomers weren't searched for, and may lie lower.", "energies": "Differences of single points on those structures, with all electrons and scalar relativity (X2C), in x2c-TZVPPall with diffuse s, p and d functions (on H, x2c-TZVPall with a diffuse s). Each electronic state is the lowest found in ωB97X-D3(BJ), and the other methods start from it. Open shells are unrestricted, and so is a singlet where that was found to lower it. The main method is ωB97M-V, whose VV10 term is added after convergence, and B2GP-PLYP is a double hybrid. Each species has the spin that is lowest in ωB97M-V, unless all three other functionals put another lower. PBE0, and r²SCAN more so, tend to spread a hole or an extra electron too widely, which makes such ions too stable. An anion counts only if it holds its electron, in ωB97M-V and at its own structure, since the energy of one that doesn't depends on the basis.", "shared_terms": "Every method's value includes the same spin–orbit shift, from two-component X2C with Boettger's screening, in a split-valence basis, with 30% exact and 70% non-collinear Slater exchange, whose spin part is scaled where a transition metal's spin would otherwise change. In tests that scaling itself lowered a state by up to 0.14 eV (2% of an ionisation energy), and which states had it isn't recorded. The shift can also miss much of a degenerate level's lowering, which matters most in small radicals of heavy metals. Adiabatic values and thresholds are for 0 K, with the same unscaled zero-point energies. Vertical ones have none. An affinity is positive where the anion lies below the neutral.", "neutrals_whose_search_was_refined_in_PBE0-D3(BJ)_in_dft": ["Co(acac)(C2H4)", "acac", "Co(acac)", "C2H4"]}, "checks_against_measurements": ["On 24 measured vertical ionisation energies of transition metals' compounds (d⁰ and d¹⁰ halides and oxides, metallocenes and two carbonyls), ωB97M-V is off by a mean of 0.22 eV (2.3%), which passes the limit of 5% that was set beforehand, as do its trends. It had no case like this one, so this counts as unchecked.", "On 23 measured adiabatic ionisation energies of transition metals' compounds (small oxides, carbonyls, Cp compounds and three monofluorides), ωB97M-V is off by a mean of 0.22 eV (2.9%), which passes the limit of 5% that was set beforehand, as do its trends. It had no case like this one, so this counts as unchecked.", "On 36 measured adiabatic electron affinities of transition metals' compounds (mostly oxides and carbonyls, with only two halides), ωB97M-V is off by a mean of 0.20 eV (9.8%), which passes the limit of 12% that was set beforehand, as do its trends. It had no case like this one, so this counts as unchecked.", "On 14 measured vertical detachment energies (two thirds of them of metal halides' closed-shell anions), ωB97M-V is off by a mean of 0.13 eV (2.7%), but that is too few to judge. It gave no value for 1 more. Its mean signed error is -2.0%, and its largest is 0.22 eV. Its differences between related molecules are 17% off, and 5 of the 5 that are clearly not zero have the right sign. The other methods' mean errors are PBE0-D3(BJ) 11.1% on 14, r²SCAN-D4 15.0% on 14, B2GP-PLYP-D3(BJ) 5.4% on 14, CCSD(T) 1.2% on 14.", "On 16 measured thresholds of dissociative ionisation (of halomethanes, three hydrides and three carbonyls), ωB97M-V is off by a mean of 0.25 eV (2.1%), which passes the limit of 3% that was set beforehand, as do its trends. It had no case like this one, so this counts as unchecked.", "Vertical affinities and the other thresholds have no check of their own."], "check_of_the_search": "120 of these molecules, of up to 25 atoms, were drawn at random and calculated again from other starts, with twice the search. Of 63 main-group ones, 59 kept their ionisation energies and adiabatic affinity within 0.05 eV (about 0.5% of an ionisation energy), and in 1 a value changed by over 0.2 eV or only one search found the ion. Of 57 with a transition metal, 54 kept their ionisation energies and adiabatic affinity within 0.05 eV (about 0.5% of an ionisation energy), and in none a value changed by over 0.2 eV or only one search found the ion.", "check_in_a_second_code": "Psi4 1.11 repeated ωB97M-V's single points for 56 small molecules drawn at random, from its own first guess and with no search for the electronic state. Of 99 adiabatic ionisation energies and affinities, 88 agree within 0.02 eV (about 0.2% of an ionisation energy, or 1% of an affinity), and 9 differ by over 0.1 eV. In 8 of those Psi4's total energies are the higher, as they would be if it stopped in a higher state. The median difference is 0.3 meV. ", "doubts": ["Some of these results are doubtful; see the notes after them."], "ionisation": {"vertical_ionisation_energy": {"eV": {"ωB97M-V": 7.22, "PBE0-D3(BJ)": 7.16, "r²SCAN-D4": 7.18, "B2GP-PLYP-D3(BJ)": 7.03}, "agreement": "They agree on its sign, and span 0.19 eV (3% of ωB97M-V's).", "of_which_eV": {"spin–orbit": 0.0}}, "adiabatic_ionisation_energy": {"eV": {"ωB97M-V": 6.49, "PBE0-D3(BJ)": 6.47, "r²SCAN-D4": 6.66, "B2GP-PLYP-D3(BJ)": 6.24}, "agreement": "They agree on its sign, and span 0.42 eV (6% of ωB97M-V's).", "of_which_eV": {"zero-point": 0.01, "spin–orbit": 0.0}}, "the_ion's_relaxation_from_the_neutral's_structure_in_ωB97M-V_eV": -0.74, "the_orbital_that_is_emptied_in_ωB97M-V": {"percent_on": {"Co 3d": 91}, "rms_radius_Å": 1.0, "without_that_electron_it_is_a": "quartet"}}, "attachment": {"adiabatic_electron_affinity": {"eV": {"ωB97M-V": 0.21, "PBE0-D3(BJ)": 0.12, "r²SCAN-D4": 0.37, "B2GP-PLYP-D3(BJ)": 0.69}, "agreement": "They agree on its sign, and span 0.57 eV (271% of ωB97M-V's).", "of_which_eV": {"zero-point": 0.09, "spin–orbit": 0.0}}, "anion's_vertical_detachment_energy": {"eV": {"ωB97M-V": 0.37, "PBE0-D3(BJ)": 0.27, "r²SCAN-D4": 0.55, "B2GP-PLYP-D3(BJ)": 0.83}, "agreement": "They agree on its sign, and span 0.56 eV (151% of ωB97M-V's).", "of_which_eV": {"spin–orbit": 0.0}}, "the_extra_electron's_orbital_in_the_relaxed_anion_in_ωB97M-V": {"percent_on": {"Co 3d": 84, "Co 4s": 10}, "rms_radius_Å": 1.1, "without_that_electron_it_is_a": "triplet"}, "notes": ["At the neutral's structure, Co(acac)(C2H4)⁻ isn't bound in these calculations, so no vertical affinity is given."]}, "breaking": {"a_threshold_is": "The least energy that an electron has to bring, for two parts at rest in their lowest forms. An ion can appear later than that, since no barrier or rate of breaking is calculated, and attachment happens only at the molecule's resonances, which aren't calculated either. A negative threshold means that the step gives out energy. To break a bond into neutrals or an ion pair, an electron usually has to excite the molecule first, which can take several eV more than the energy given. Only the breaks that are listed were calculated, and another, such as one within a ligand or the loss of H2 or HX, may need less.", "breaks": [{"parts": [{"species": "Co(C2H4)", "name": "(ethylene)cobalt", "spins": {"Co(C2H4)": "doublet", "Co(C2H4)⁺": "triplet", "Co(C2H4)⁻": "triplet"}, "in_ωB97M-V_eV": {"adiabatic ionisation energy": 5.99, "adiabatic electron affinity": 0.38}}, {"species": "acac", "name": "the neutral radical of the acetylacetonato ligand", "spins": {"acac": "doublet", "acac⁺": "singlet", "acac⁻": "singlet"}, "in_ωB97M-V_eV": {"adiabatic ionisation energy, to acac⁺ (rearranged)": 8.28, "adiabatic electron affinity": 2.71}, "notes": ["acac⁺ has 1 new O–C contact at a bonding distance (1.54 Å).", "In the search's def2-SVP, the lowest form with the neutral's bonds is a triplet 1.3 eV higher, which may not be a minimum."]}], "thresholds": [{"bond dissociation energy at 0 K": "Co(acac)(C2H4) → Co(C2H4) + acac", "eV": {"ωB97M-V": 4.68, "PBE0-D3(BJ)": 4.67, "r²SCAN-D4": 4.77, "B2GP-PLYP-D3(BJ)": 4.92}, "agreement": "They agree on its sign, and span 0.25 eV (5% of ωB97M-V's).", "of_which_eV": {"zero-point": -0.14, "spin–orbit": -0.03}}, {"dissociative ionisation": "e⁻ + Co(acac)(C2H4) → Co(C2H4)⁺ + acac + 2 e⁻", "eV": {"ωB97M-V": 10.67, "PBE0-D3(BJ)": 10.76, "r²SCAN-D4": 11.18, "B2GP-PLYP-D3(BJ)": 10.32}, "agreement": "They agree on its sign, and span 0.86 eV (8% of ωB97M-V's).", "of_which_eV": {"zero-point": -0.1, "spin–orbit": 0.0}, "dissociation_energy_of_Co(acac)(C2H4)⁺_into_these_in_ωB97M-V_eV": 4.18}, {"dissociative ionisation": "e⁻ + Co(acac)(C2H4) → Co(C2H4) + acac⁺ (rearranged) + 2 e⁻", "eV": {"ωB97M-V": 12.96, "PBE0-D3(BJ)": 13.04, "r²SCAN-D4": 13.19, "B2GP-PLYP-D3(BJ)": 13.23}, "agreement": "They agree on its sign, and span 0.27 eV (2% of ωB97M-V's).", "of_which_eV": {"zero-point": -0.11, "spin–orbit": -0.03}, "dissociation_energy_of_Co(acac)(C2H4)⁺_into_these_in_ωB97M-V_eV": 6.47}, {"dissociative attachment": "e⁻ + Co(acac)(C2H4) → Co(C2H4)⁻ + acac", "eV": {"ωB97M-V": 4.3, "PBE0-D3(BJ)": 4.22, "r²SCAN-D4": 4.26, "B2GP-PLYP-D3(BJ)": 4.49}, "agreement": "They agree on its sign, and span 0.27 eV (6% of ωB97M-V's).", "of_which_eV": {"zero-point": -0.17, "spin–orbit": 0.0}, "dissociation_energy_of_Co(acac)(C2H4)⁻_into_these_in_ωB97M-V_eV": 4.51}, {"dissociative attachment": "e⁻ + Co(acac)(C2H4) → Co(C2H4) + acac⁻", "eV": {"ωB97M-V": 1.97, "PBE0-D3(BJ)": 1.98, "r²SCAN-D4": 2.06, "B2GP-PLYP-D3(BJ)": 2.11}, "agreement": "They agree on its sign, and span 0.14 eV (7% of ωB97M-V's).", "of_which_eV": {"zero-point": -0.13, "spin–orbit": -0.03}, "dissociation_energy_of_Co(acac)(C2H4)⁻_into_these_in_ωB97M-V_eV": 2.18}, {"ion pair": "e⁻ + Co(acac)(C2H4) → Co(C2H4)⁺ + acac⁻ + e⁻", "eV": {"ωB97M-V": 7.96, "PBE0-D3(BJ)": 8.07, "r²SCAN-D4": 8.47, "B2GP-PLYP-D3(BJ)": 7.51}, "agreement": "They agree on its sign, and span 0.96 eV (12% of ωB97M-V's).", "of_which_eV": {"zero-point": -0.09, "spin–orbit": 0.0}}]}, {"parts": [{"species": "Co(acac)", "name": "(acetylacetonato)cobalt", "spins": {"Co(acac)": "triplet", "Co(acac)⁺": "quartet", "Co(acac)⁻": "quartet"}, "in_ωB97M-V_eV": {"adiabatic ionisation energy": 6.58, "adiabatic electron affinity": 0.34}}, {"species": "C2H4", "name": "ethylene", "spins": {"C2H4": "singlet", "C2H4⁺": "doublet"}, "in_ωB97M-V_eV": {"adiabatic ionisation energy": 10.23}, "notes": ["No form of C2H4⁻ was found that holds its electron and lies less than 1 eV above C2H4, in ωB97X-D3(BJ) and without zero-point energy."]}], "thresholds": [{"bond dissociation energy at 0 K": "Co(acac)(C2H4) → Co(acac) + C2H4", "eV": {"ωB97M-V": 1.59, "PBE0-D3(BJ)": 1.78, "r²SCAN-D4": 2.02, "B2GP-PLYP-D3(BJ)": 1.77}, "agreement": "They agree on its sign, and span 0.43 eV (27% of ωB97M-V's).", "of_which_eV": {"zero-point": -0.06, "spin–orbit": 0.0}}, {"dissociative ionisation": "e⁻ + Co(acac)(C2H4) → Co(acac)⁺ + C2H4 + 2 e⁻", "eV": {"ωB97M-V": 8.17, "PBE0-D3(BJ)": 8.24, "r²SCAN-D4": 8.63, "B2GP-PLYP-D3(BJ)": 7.92}, "agreement": "They agree on its sign, and span 0.71 eV (9% of ωB97M-V's).", "of_which_eV": {"zero-point": -0.05, "spin–orbit": 0.0}, "dissociation_energy_of_Co(acac)(C2H4)⁺_into_these_in_ωB97M-V_eV": 1.68}, {"dissociative ionisation": "e⁻ + Co(acac)(C2H4) → Co(acac) + C2H4⁺ + 2 e⁻", "eV": {"ωB97M-V": 11.82, "PBE0-D3(BJ)": 11.99, "r²SCAN-D4": 12.18, "B2GP-PLYP-D3(BJ)": 12.05}, "agreement": "They agree on its sign, and span 0.36 eV (3% of ωB97M-V's).", "of_which_eV": {"zero-point": -0.12, "spin–orbit": 0.0}, "dissociation_energy_of_Co(acac)(C2H4)⁺_into_these_in_ωB97M-V_eV": 5.33}, {"dissociative attachment": "e⁻ + Co(acac)(C2H4) → Co(acac)⁻ + C2H4", "eV": {"ωB97M-V": 1.24, "PBE0-D3(BJ)": 1.32, "r²SCAN-D4": 1.42, "B2GP-PLYP-D3(BJ)": 1.16}, "agreement": "They agree on its sign, and span 0.26 eV (21% of ωB97M-V's).", "of_which_eV": {"zero-point": -0.1, "spin–orbit": 0.0}, "dissociation_energy_of_Co(acac)(C2H4)⁻_into_these_in_ωB97M-V_eV": 1.46}, {"ion pair": "e⁻ + Co(acac)(C2H4) → Co(acac)⁻ + C2H4⁺ + e⁻", "eV": {"ωB97M-V": 11.48, "PBE0-D3(BJ)": 11.53, "r²SCAN-D4": 11.59, "B2GP-PLYP-D3(BJ)": 11.44}, "agreement": "They agree on its sign, and span 0.15 eV (1% of ωB97M-V's).", "of_which_eV": {"zero-point": -0.16, "spin–orbit": 0.0}}]}], "notes": ["In ωB97M-V the lowest dissociative ionisation here is e⁻ + Co(acac)(C2H4) → Co(acac)⁺ + C2H4 + 2 e⁻, at 8.17 eV. It's the lowest in the other methods too.", "In ωB97M-V the lowest dissociative attachment here is e⁻ + Co(acac)(C2H4) → Co(acac)⁻ + C2H4, at 1.24 eV. It's the lowest in the other methods too."]}, "structures": [{"species": "Co(acac)(C2H4)", "spin": "triplet", "⟨S²⟩_in_ωB97M-V": 2.06, "spins_relaxed": ["singlet", "triplet"], "in_ωB97X-D3(BJ)": {"parts": [{"part": "Co", "count": 1, "Hirshfeld_charge_e": 0.29, "Hirshfeld_spin": 2.04}, {"part": "acac", "count": 1, "distances_Å": {"Co–O": [1.937, 1.993]}, "Hirshfeld_charge_e": -0.26, "Hirshfeld_spin": 0.07}, {"part": "C2H4", "count": 1, "distances_Å": {"Co–C": [1.996, 2.0]}, "Hirshfeld_charge_e": -0.03, "Hirshfeld_spin": -0.11}], "angles_degrees": {"C2H4–Co–O": [116, 148], "O–Co–O": [95]}, "zero_point_energy_eV": 4.541, "atoms_Å": "Co 0.000 0.000 0.000; C 1.944 -3.446 1.493; C 1.500 -2.384 0.513; O 0.672 -1.532 0.976; C 1.998 -2.410 -0.800; C 1.665 -1.494 -1.825; C 2.255 -1.701 -3.204; O 0.901 -0.489 -1.709; H 2.656 -4.157 1.056; H 2.403 -2.956 2.366; H 1.058 -3.990 1.856; H 2.686 -3.216 -1.057; H 2.925 -2.569 -3.256; H 1.433 -1.830 -3.925; H 2.804 -0.794 -3.497; C -0.744 1.691 0.756; C -0.853 1.691 -0.642; H -1.615 1.452 1.379; H 0.044 2.267 1.256; H -0.152 2.248 -1.271; H -1.809 1.433 -1.118"}}, {"species": "Co(acac)(C2H4)⁺", "spin": "quartet", "⟨S²⟩_in_ωB97M-V": 3.76, "spins_relaxed": ["doublet", "quartet", "sextet"], "electronic_energies_of_other_low_spins_over_this_one_eV": {"doublet": {"ωB97M-V": 0.49, "PBE0-D3(BJ)": 0.57, "r²SCAN-D4": 0.3, "B2GP-PLYP-D3(BJ)": 0.67}}, "starts_relaxed": {"by the learned potential": 52, "by DFT": 6}, "in_ωB97X-D3(BJ)": {"parts": [{"part": "Co", "count": 1, "Hirshfeld_charge_e": 0.57, "Hirshfeld_spin": 2.67}, {"part": "acac", "count": 1, "distances_Å": {"Co–O": [1.852, 1.854]}, "Hirshfeld_charge_e": 0.07, "Hirshfeld_spin": 0.29}, {"part": "C2H4", "count": 1, "distances_Å": {"Co–C": [2.221, 2.267]}, "Hirshfeld_charge_e": 0.36, "Hirshfeld_spin": 0.04}], "angles_degrees": {"C2H4–Co–O": [127, 129], "O–Co–O": [99]}, "zero_point_energy_eV": 4.551, "atoms_Å": "Co 0.000 0.000 0.000; C 2.825 -2.756 1.241; C 2.105 -1.784 0.356; O 1.012 -1.299 0.852; C 2.602 -1.464 -0.918; C 1.990 -0.607 -1.846; C 2.592 -0.381 -3.199; O 0.883 0.028 -1.628; H 3.749 -3.128 0.784; H 3.055 -2.267 2.200; H 2.155 -3.602 1.459; H 3.528 -1.949 -1.225; H 3.533 -0.929 -3.333; H 1.870 -0.697 -3.968; H 2.767 0.697 -3.341; C -0.637 1.870 1.112; C -1.741 1.180 0.713; H -0.202 1.722 2.109; H -0.214 2.673 0.496; H -2.251 1.422 -0.229; H -2.240 0.469 1.385"}}, {"species": "Co(acac)(C2H4)⁻", "spin": "doublet", "⟨S²⟩_in_ωB97M-V": 0.85, "spins_relaxed": ["doublet", "quartet"], "electronic_energies_of_other_low_spins_over_this_one_eV": {"quartet": {"ωB97M-V": 0.33, "PBE0-D3(BJ)": 0.12, "r²SCAN-D4": 0.27, "B2GP-PLYP-D3(BJ)": 0.83}}, "starts_relaxed": {"by the learned potential": 48, "by DFT": 5}, "in_ωB97X-D3(BJ)": {"parts": [{"part": "Co", "count": 1, "Hirshfeld_charge_e": 0.02, "Hirshfeld_spin": 1.19}, {"part": "acac", "count": 1, "distances_Å": {"Co–O": [2.031, 2.037]}, "Hirshfeld_charge_e": -0.49, "Hirshfeld_spin": 0.01}, {"part": "C2H4", "count": 1, "distances_Å": {"Co–C": [1.924, 1.941]}, "Hirshfeld_charge_e": -0.52, "Hirshfeld_spin": -0.21}], "angles_degrees": {"C2H4–Co–O": [133, 138], "O–Co–O": [89]}, "zero_point_energy_eV": 4.447, "atoms_Å": "Co 0.000 0.000 0.000; C 1.200 -3.954 1.327; C 1.131 -2.698 0.463; O 0.361 -1.799 0.870; C 1.928 -2.649 -0.710; C 1.959 -1.550 -1.596; C 2.866 -1.639 -2.819; O 1.306 -0.480 -1.488; H 1.885 -4.714 0.923; H 1.526 -3.673 2.341; H 0.190 -4.384 1.414; H 2.556 -3.513 -0.941; H 3.417 -2.590 -2.877; H 2.253 -1.516 -3.726; H 3.583 -0.803 -2.791; C -1.265 1.140 0.932; C -0.742 1.751 -0.292; H -2.314 0.800 0.956; H -0.946 1.538 1.910; H -0.051 2.609 -0.201; H -1.421 1.869 -1.156"}}], "notes_on_the_results": {"doubts": ["In the reference determinant of B2GP-PLYP-D3(BJ), Co(acac)(C2H4) is a mixture of spins (⟨S²⟩ is 2.52, against 2.00 for a pure triplet), which makes B2GP-PLYP-D3(BJ) less sure.", "In the reference determinant of B2GP-PLYP-D3(BJ), Co(acac)(C2H4)⁻ is a mixture of spins (⟨S²⟩ is 1.24, against 0.75 for a pure doublet), which makes B2GP-PLYP-D3(BJ) less sure.", "The methods disagree on the spin of Co(C2H4): the quartet is lower in PBE0-D3(BJ) and B2GP-PLYP-D3(BJ), by up to 0.09 eV. The relaxed Co(C2H4) is taken as the doublet in every method.", "In ωB97M-V, Co(C2H4) is a mixture of spins (⟨S²⟩ is 1.50, against 0.75 for a pure doublet), and no energy is corrected for that.", "The methods disagree on the spin of Co(C2H4)⁻: the singlet is lower in B2GP-PLYP-D3(BJ), by up to 0.16 eV. The relaxed Co(C2H4)⁻ is taken as the triplet in every method.", "In ωB97M-V, Co(C2H4)⁻ is a mixture of spins (⟨S²⟩ is 2.28, against 2.00 for a pure triplet), and no energy is corrected for that.", "In the reference determinant of B2GP-PLYP-D3(BJ), Co(acac) is a mixture of spins (⟨S²⟩ is 2.86, against 2.00 for a pure triplet), which makes B2GP-PLYP-D3(BJ) less sure.", "In B2GP-PLYP-D3(BJ), Co(acac) slid away from the electronic state that it started in.", "In the reference determinant of B2GP-PLYP-D3(BJ), Co(acac)(C2H4) at the anion's structure is a mixture of spins (⟨S²⟩ is 2.52, against 2.00 for a pure triplet), which makes B2GP-PLYP-D3(BJ) less sure."]}, "run_times": ["ωB97X-D3(BJ) relaxations of a neutral species, with its vibrations, and its single points in four functionals and with spin–orbit coupling, and its ions at that structure, its Hartree–Fock orbitals and its dipole in small fields, in PySCF, 3 runs (14 to 21 atoms): 653 to 3,782 s each on 8 vCPUs (AMD EPYC).", "search over the ions' shapes, conformers and spins, with the learned potential OrbMol-v2, 5 runs (6 to 21 atoms): 25 to 206 s each on 4 vCPUs (AMD EPYC).", "ωB97X-D3(BJ) relaxations of a cation, with its vibrations, and its single points in four functionals and with spin–orbit coupling, in PySCF, 3 runs (14 to 21 atoms): 431 to 4,750 s each on 8 vCPUs (AMD EPYC).", "ωB97X-D3(BJ) relaxations of an anion, with its vibrations, and its single points in four functionals and with spin–orbit coupling, in PySCF, 3 runs (14 to 21 atoms): 517 to 4,181 s each on 8 vCPUs (AMD EPYC, Intel Xeon).", "search over shapes, conformers and spins, with the learned potential OrbMol-v2 (7 atoms): 54 s on 4 vCPUs (AMD EPYC).", "ωB97X-D3(BJ) relaxations of a neutral species, with its vibrations, and its single points in four functionals and with spin–orbit coupling, and its ions at that structure, its Hartree–Fock orbitals and its dipole in small fields, in PySCF, 2 runs (6 to 7 atoms): 58 to 1,282 s each on 4 vCPUs (AMD EPYC).", "ωB97X-D3(BJ) relaxations of a cation, with its vibrations, and its single points in four functionals and with spin–orbit coupling, in PySCF, 2 runs (6 to 7 atoms): 63 to 350 s each on 4 vCPUs (AMD EPYC).", "ωB97X-D3(BJ) relaxations of an anion, with its vibrations, and its single points in four functionals and with spin–orbit coupling, in PySCF (7 atoms): 643 s on 4 vCPUs (AMD EPYC).", "ωB97X-D3(BJ) relaxations of an anion, in PySCF (6 atoms): 246 s on 4 vCPUs (Intel Xeon)."]}